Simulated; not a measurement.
{"formula": "RbCdGeP2", "space_group": "P-1", "property": "spin–orbit splittings at the band edges", "method": {"name": "r²SCAN with spin–orbit coupling", "program": "dft", "known_error": "In our tests on 11 semiconductors with no atom heavier than tellurium, r²SCAN's split-off energies were typically 5% under the measured ones (in Carrier and Wei, arXiv:cond-mat/0403409), while its gaps are usually too narrow, and its spin splittings have had only one test against measurement (Sakano et al., arXiv:1205.3005)."}, "notes": ["The bands, and so the gap, were made self-consistent with spin–orbit coupling, with no atom moved.", "The crystal has an inversion, which with time reversal keeps every level twofold, so no band's spins are split.", "Coordinates of k are in the reciprocal axes of the conventional cell.", "The remaining notes are on the crystal's structure and ground state.", "The gap in r²SCAN+rVV10 is typically 20 to 30% too narrow, by our tests."], "values": {"r²SCAN_gap_without_the_coupling_eV": 1.31, "r²SCAN_gap_with_the_coupling_eV": 1.31, "valence_top_at": "zone-boundary point k = (0, 0.5, 0)", "conduction_bottom_at": "Γ", "valence_spin_splitting_meV": 0, "valence_spin_splitting_coefficient_α_eV_Å": 0, "conduction_spin_splitting_meV": 0, "conduction_spin_splitting_coefficient_α_eV_Å": 0}, "structure": {"cell": {"a": 8.13, "b": 8.309, "c": 8.505, "alpha": 70.54, "beta": 75.58, "gamma": 73.44}, "sites": [["Rb", "2i", 0.0473, 0.2335, 0.1798], ["Rb", "2i", 0.0575, 0.1957, 0.6909], ["Cd", "2i", 0.4664, 0.8183, 0.6697], ["Cd", "2i", 0.4939, 0.8997, 0.1908], ["Ge", "2i", 0.3438, 0.5509, 0.5257], ["Ge", "2i", 0.457, 0.5883, 0.1001], ["P", "2i", 0.2687, 0.4479, 0.3308], ["P", "2i", 0.2683, 0.8591, 0.4639], ["P", "2i", 0.287, 0.4056, 0.8144], ["P", "2i", 0.3102, 0.8695, 0.9637]], "relaxed_in": "r²SCAN+rVV10", "starting_structure": "a guess, made by putting other elements into another crystal's structure, and relaxing or resizing it with learned potentials"}, "ground_state": {"method": "r²SCAN+rVV10", "program": "dft", "energy_above_hull_meV_per_atom": 0, "magnetic_order": "none"}, "notes_on_the_results": {"notes": ["Without the coupling, neither edge is a threefold level that lies clear of the other bands, so no split-off energy is given."]}, "run_times": {"this_property": ["r²SCAN single point (20 atoms, 3×3×3 k-mesh): 37 s on 4 vCPUs (Intel Xeon).", "r²SCAN single point (20 atoms, 80 k-points): 32 s on 16 vCPUs (Intel Xeon).", "r²SCAN single point with band energies, 2 runs (20 atoms, 3×3×3 k-mesh): 10 s (bands at 30 k-points) and 28 s (bands at 92 k-points) on 16 vCPUs (Intel Xeon).", "r²SCAN+SOC single point with band energies (20 atoms, 3×3×3 k-mesh, with a search for the band edges over many further k-points): 15 s on 16 vCPUs (AMD EPYC).", "Together these used 25 vCPU-minutes."]}}